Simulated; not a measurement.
{"formula": "Bi6MgO4(AsO4)4", "space_group": "P-1", "property": "relaxed structure and formation energy", "method": {"name": "r²SCAN", "program": "dft", "known_error": "On oxides and halides in our tests, it missed measured formation enthalpies by 0.07 eV per atom and volumes by 1% on average. Its competing phases and elements may have used any of our builds. Put on one zero, their energies agreed within 0.13 meV per atom in nine of ten, but about one magnetic run in fifty ended in another state."}, "notes": ["A learned potential took the relaxation's first steps, and DFT finished it. No distortion of lower symmetry was looked for, except any that an order of spins or orbitals brings, so the crystal may be unstable against one.", "The values with spin–orbit coupling rest on a further run, with no atom moved. All the others leave it out. In our tests on four compounds of Pb, formation energies lay 0.12 eV per atom below measured enthalpies on average without the coupling, and 0.03 below with it.", "The hull is built from a list of measured and predicted phases of these elements, in the same method. Most of those were relaxed by a learned potential and then loosely by DFT, which in a few left the potential's cell as it was.", "Without spin–orbit coupling, which lowers free atoms of Tl, Pb, Bi and Po, the cohesive energy is too high.", "A label such as Bi1 counts that element's sites, in the structure's order.", "Our list of phases has no other structure of this formula, so none was compared.", "With spin–orbit coupling a gap in r²SCAN is usually too narrow, so it needn't be nearer the real one than the gap without."], "caution": "Some of these results are doubtful; see the notes after them.", "structure": {"cell": {"a": 7.011, "b": 7.746, "c": 9.523, "alpha": 105.96, "beta": 94.47, "gamma": 113.87}, "sites": [["Bi", "2i", 0.1948, 0.7, 0.675], ["Bi", "2i", 0.3505, 0.1369, 0.5223], ["Bi", "2i", 0.4244, 0.7895, 0.0723], ["Mg", "1a", 0, 0, 0], ["As", "2i", 0.0578, 0.2562, 0.7743], ["As", "2i", 0.3214, 0.3708, 0.241], ["O", "2i", 0.0707, 0.8175, 0.4057], ["O", "2i", 0.0744, 0.2039, 0.2445], ["O", "2i", 0.1003, 0.8432, 0.1145], ["O", "2i", 0.1638, 0.51, 0.8407], ["O", "2i", 0.2522, 0.1797, 0.7605], ["O", "2i", 0.3213, 0.2662, 0.0586], ["O", "2i", 0.335, 0.6022, 0.2929], ["O", "2i", 0.3494, 0.8984, 0.8891], ["O", "2i", 0.445, 0.9613, 0.6257], ["O", "2i", 0.4774, 0.6218, 0.6435]], "relaxed_in": "r²SCAN", "before_relaxation": {"source": "a guess, made by putting other elements into another crystal's structure, and relaxing or resizing it with learned potentials", "space_group": "P-1", "cell": {"a": 7.043, "b": 7.767, "c": 9.494, "alpha": 105.96, "beta": 94.97, "gamma": 113.3}, "sites": [["Bi", "2i", 0.1984, 0.7, 0.6738], ["Bi", "2i", 0.3477, 0.1347, 0.5207], ["Bi", "2i", 0.4301, 0.7924, 0.0739], ["Mg", "1a", 0, 0, 0], ["As", "2i", 0.0587, 0.2548, 0.7744], ["As", "2i", 0.3207, 0.3711, 0.2399], ["O", "2i", 0.0727, 0.8167, 0.4059], ["O", "2i", 0.0737, 0.2105, 0.2424], ["O", "2i", 0.0997, 0.8436, 0.1157], ["O", "2i", 0.1717, 0.5075, 0.8396], ["O", "2i", 0.2455, 0.1681, 0.7569], ["O", "2i", 0.3186, 0.2626, 0.0568], ["O", "2i", 0.3426, 0.6047, 0.2894], ["O", "2i", 0.3497, 0.8964, 0.8888], ["O", "2i", 0.4465, 0.9614, 0.6257], ["O", "2i", 0.4816, 0.6259, 0.6428]]}}, "values": {"formation_energy_eV_per_atom": -1.524, "energy_above_hull_meV_per_atom": 0, "cohesive_energy_eV_per_atom": 4.22, "band_gap_eV": 3.9, "gap_is_direct": false, "least_direct_gap_eV": 4.02, "density_g_per_cm3": 7.1, "volume_Å3_per_atom": 14.33, "magnetic_order": "none", "formation_energy_with_spin_orbit_eV_per_atom": -1.429, "band_gap_with_spin_orbit_eV": 3.51, "least_direct_gap_with_spin_orbit_eV": 3.6, "dimensions_of_bonding": 3, "is_polar": false, "nearest_neighbours_Å": {"As–O": 1.68, "Bi–O": 2.07, "Mg–O": 2.11}, "neighbours": {"Bi1": "5 O at 2.07 to 2.40 Å", "Bi2": "6 O (5 at 2.15 to 2.42 and 1 at 2.75 Å) [1 more O at 3.22 Å]", "Bi3": "8 O at 2.19 to 2.84 Å", "Mg": "6 O (2 at 2.11, 2 at 2.25 and 2 at 2.30 Å)", "As1 and As2": "4 O at 1.68 to 1.70 Å [AsO₄ tetrahedron, angles 98 to 117°]", "O1": "1 As at 1.70 Å and 1 Bi at 2.33 Å (As–O–Bi 121°)", "O2, O3 and O6": "1 As at 1.70 Å, 1 Mg at 2.11 to 2.30 Å and 1 Bi at 2.37 to 2.51 Å", "O4 and O5": "1 As at 1.69 to 1.70 Å and 2 Bi at 2.40 to 2.55 Å", "O7 and O10": "1 As at 1.68 to 1.69 Å and 2 Bi (1 at 2.31 to 2.42 and 1 at 2.75 to 2.84 Å)", "O8": "3 Bi (1 at 2.07, 1 at 2.19 and 1 at 2.25 Å)", "O9": "4 Bi (3 at 2.15 to 2.29 and 1 at 2.82 Å)"}, "shortest_distances_of_other_pairs_Å": {"Bi–Bi": 3.51, "Bi–Mg": 3.89}, "lowest_mixture_of_other_formulas": [{"formula": "BiAsO4", "space_group": "I4_1/a", "share_of_atoms": 0.545, "formation_energy_eV_per_atom": -1.43, "structure_is_from": "the Materials Project"}, {"formula": "BiMgO(AsO4)", "space_group": "P-1", "share_of_atoms": 0.258, "formation_energy_eV_per_atom": -1.871, "structure_is_by_analogy": true}, {"formula": "Bi24O33(AsO4)2", "space_group": "P222", "share_of_atoms": 0.197, "formation_energy_eV_per_atom": -1.328, "structure_is_by_analogy": true}], "energy_above_that_mixture_meV_per_atom": 0}, "notes_on_the_results": {"notes": ["Through its 5 O, Bi1 shares edges with 3 Bi, and corners with 1 Bi (Bi–O–Bi 120°), 1 Mg and 3 As. Through its 6 O, Bi2 shares a face with 1 Bi, edges with 2 Bi, and corners with 2 Bi (Bi–O–Bi 120 to 127°) and 4 As. Through its 8 O, Bi3 shares a face with 1 Bi, edges with 3 Bi, and corners with 1 Bi, 2 Mg and 5 As. Through its 6 O, Mg shares edges with 2 As, and corners with 6 Bi and 2 As. Through its 4 O, As1 shares corners with 6 Bi and 1 Mg. Through its 4 O, As2 shares an edge with 1 Mg, and corners with 6 Bi.", "The formation energy is relative to rhombohedral Bi, hcp Mg, black As (not its usual form) and O₂ molecules.", "The relaxed crystal is itself among the listed phases, one built by analogy with a form of PbBi₆As₄O₂₀.", "No moments survive from a start with parallel spins.", "The band gap is indirect, from Γ to a point near k = (0.45, 0.09, −0.04). The least direct gap lies at a point near k = (−0.49, 0.22, 0.12). Here k is in the reciprocal axes of the conventional cell.", "Its band edges weren't searched for again with spin–orbit coupling, so its gap with that may be too wide.", "Without spin–orbit coupling, a wide gap in r²SCAN of an oxide of Bi is typically within about 10% of the measured edge of absorption."]}, "run_times": {"relaxation_and_ground_state": ["The learned potential PET-MAD, first guess at the structure, which DFT may not use (31 atoms): 15 s on 4 vCPUs (AMD EPYC).", "r²SCAN single point, 2 runs (31 atoms): 17 s (24 k-points, spin-polarised) and 25 s (100 k-points) on 16 vCPUs (AMD EPYC).", "r²SCAN single point (31 atoms, 18 k-points): 21 s on 4 vCPUs (AMD EPYC).", "r²SCAN relaxation (31 atoms, 24 k-points, 8 steps): 19 s on 16 vCPUs (AMD EPYC).", "r²SCAN single point with band energies, 3 runs (31 atoms, 24 k-points): from 15 s (bands at 30 k-points) to 25 s (bands at 107 k-points) on 16 vCPUs (AMD EPYC), summing to 57 s.", "r²SCAN+SOC single point with band energies (31 atoms, 18 k-points, bands at 14 k-points): 36 s on 16 vCPUs (AMD EPYC).", "Together these used 43 vCPU-minutes."]}}